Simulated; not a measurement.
{"formula": "Rh2MnPb", "space_group": "Fm-3m", "property": "optical response and colour of a metal", "method": {"name": "r²SCAN", "program": "dft", "known_error": "In our tests on 21 metals, its reflectance near 633 nm missed the measured one by 4 percentage points in the median, but by 19 to 28 in copper, TiN and AuAl₂, and in an earlier test by 38 in VN."}, "notes": ["The spectrum is that of independent particles, without local fields or spin–orbit coupling. The free electrons' damping isn't calculated, but taken as 0.1 eV. The transitions between bands are smeared by 0.1 eV, and their lifetimes, which would smooth peaks and dips, are left out.", "A reflectance is a flat surface's at normal incidence, and the colour is that of its mirror reflection in daylight. They and ε are means over polarisations. The film is free-standing and has that mean ε, and the sunlight is AM1.5G. The sphere is far smaller than the wavelength, and a value for a range is a mean over photon energy.", "These are the figures of the magnetic order that is given, and can change much with that order. The plasma energy and colour can be far off if the moments are false.", "The lowest plasmon is taken as the first energy at which ε₁ rises through zero with an ε₂ under 2, or under 5 if that zero is sharp. The strongest peak of energy loss can lie far higher. Over 8 eV ε₁ often grazes zero, so the plasmon can be many eV wide, and another zero could have counted. Its energy hasn't been tested against measurement.", "The remaining notes are on the crystal's structure and ground state.", "r²SCAN can give a metal moments that are too large, or that the real one lacks, and can choose the wrong order."], "values": {"unscreened_plasma_energy_of_free_electrons_eV": 4.68, "lowest_plasmon_eV": 13.54, "interband_onset_eV": null, "reflectance_percent": {"450 nm": 42, "550 nm": 46, "633 nm": 49, "650 nm": 49}, "permittivity_at_633_nm": {"ε1": 2.5, "ε2": 17}, "interband_ε2": {"0.5 eV": 28, "0.75 eV": 24, "1 eV": 17, "1.25 eV": 17, "1.5 eV": 19, "2 eV": 16, "3 eV": 14, "5 eV": 7.2}, "colour_CIELAB": {"L*": 74, "a*": 2, "b*": 4, "C*": 4}, "sunlight_absorbed_by_an_opaque_piece_percent": 48, "daylight_through_a_10_nm_film_percent": 30, "absorption_of_a_small_sphere_in_water_um2_per_um3": {"400 to 700 nm": 15, "700 to 1350 nm": 6.9}, "mean_interband_ε2_from_800_to_2500_nm": 21}, "structure": {"cell": {"a": 6.357}, "sites": [["Rh", "8c", 0.25, 0.25, 0.25], ["Mn", "4a", 0, 0, 0], ["Pb", "4b", 0.5, 0.5, 0.5]], "relaxed_in": "r²SCAN", "starting_structure": "a measured one from the Crystallography Open Database"}, "ground_state": {"method": "r²SCAN", "program": "dft", "energy_above_hull_meV_per_atom": 4, "magnetic_order": "ferromagnetic"}, "notes_on_the_results": {"notes": ["The mean ε₁ first rises through zero at 1.16 eV, but with an ε₂ of 18 that is too damped to count as a plasmon. The lowest zero that is sharp, or has little loss, is the plasmon at 13.54 eV.", "Up to 8 eV, the mean ε₂ of the transitions between bands has a local peak of 16 at 3.8 eV. It is already over 1 at 0.3 eV, the lowest energy that is looked at, so no onset is given. A clear window, in which it stays under 1 just above the plasmon, is looked for only where the plasmon lies under 5 eV.", "Between 0.5 and 5 eV, a small sphere of it in water absorbs with its most prominent peak at 3.33 eV, where its cross-section for each volume is 25 μm² per μm³ and ε is 2.6 + 11i. By 5 eV that cross-section has risen further, to 64. The sphere's plasmon needs ε₁ near −3.5 and a small ε₂."]}, "run_times": {"this_property": ["r²SCAN single point with independent-particle optics (4 atoms, 15×15×15 k-mesh, 35 empty bands, spin-polarised): 4.2 min on 4 vCPUs (AMD EPYC)."]}}